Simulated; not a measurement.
{"formula": "Y4PdIn3", "space_group": "P4/mmm", "property": "orbital make-up of the electronic states", "method": {"name": "r²SCAN, with Löwdin's projections of the states", "program": "our DFT code", "known_error": "In our tests on 61 crystals, our DFT code and VASP agreed within 0.05 eV on a centre and 1 point on a share nine times in ten, but another choice of orbitals often changes a share by 10 to 60% of itself, and typically moves a centre by 0.1 eV, or by 0.3 for an early metal's d and 0.7 for a metal's p."}, "notes": ["Our DFT code projects the states on free atoms' orbitals, made orthogonal by Löwdin's method, and our own script averages over energy, so counts and shares are approximate.", "A shell's centre is the mean energy of the middle 80% of its filled states, over all its element's atoms, and its marks are the means around their 10% and 90% points. Its count includes its share of the bonds, so a formally empty shell has one too.", "Energies are from the Fermi level, and states are counted down to −12 eV, or −17 for Y 4d, In 5s and In 5p. A shell may have gaps between its marks, so its centre is a mean and needn't be a level. Weight in a distant band can pull a mark far out, and the centre too.", "Densities of states are of both spins, and are converged to about 5%, except beside narrow peaks and in dips. Those at the Fermi level are averaged over about 0.1 eV, so beside a steep edge they take in its tail.", "The rest of the states lies in shells that aren't named, such as most elements' outer s, or in no orbital, as between the atoms. Most metals' empty p shells aren't projected on, so their neighbours' counts and shares take in part of that weight.", "The d shell of Y is wide enough to take in part of the neighbours' states, so its weight in the filled states and at the Fermi level can be too high.", "These states are calculated without spin–orbit coupling, which would split In 5p."], "caution": "The crystal's structure or ground state is in some doubt; see the notes after the results.", "structure": {"cell": {"a": 3.528, "c": 16.231}, "sites": [["Y", "2g", 0, 0, 0.1055], ["Y", "2g", 0, 0, 0.368], ["Pd", "1c", 0.5, 0.5, 0], ["In", "1d", 0.5, 0.5, 0.5], ["In", "2h", 0.5, 0.5, 0.2378]], "relaxed_in": "r²SCAN", "starting_structure": "a calculated one from the Alexandria database"}, "values": {"filled_shells": {"Y 4d": {"electrons_per_atom": 2.0, "centre_eV": -2.09, "lower_mark_eV": -5.2, "upper_mark_eV": -0.4}, "Pd 4d": {"electrons_per_atom": 9.3, "centre_eV": -3.42, "lower_mark_eV": -4.0, "upper_mark_eV": -2.4}, "In 5s": {"electrons_per_atom": 1.2, "centre_eV": -5.84, "lower_mark_eV": -7.4, "upper_mark_eV": -3.0}, "In 5p": {"electrons_per_atom": 2.3, "centre_eV": -2.19, "lower_mark_eV": -5.4, "upper_mark_eV": -0.7}}, "states_at_the_fermi_level_per_eV_per_atom": 0.5, "mean_states_per_eV_per_atom_in_ranges_from_the_fermi_level": {"−1.5 to 0 eV": 0.55, "−0.3 to 0 eV": 0.36, "0 to 0.3 eV": 0.76, "0 to 1.5 eV": 0.79}, "shares_at_the_fermi_level_percent": {"Y 4d": 65, "In 5p": 20, "Pd 4d": 4, "In 5s": 2, "the rest": 8}, "states_at_the_fermi_level_per_eV_per_atom_of_its_element": {"Y 4d": 0.65, "Pd 4d": 0.18, "In 5s": 0.033, "In 5p": 0.26}}, "ground_state": {"method": "r²SCAN", "program": "our DFT code", "energy_above_hull_meV_per_atom": 51, "magnetic_order": "antiferromagnetic", "kind_of_order_is_decided_in_this_method": false}, "notes_on_the_results": {"notes": ["Within 1.5 eV of the Fermi level the density of states, per eV and atom and averaged over about 0.1 eV, is highest (1.13) at +0.80 eV. It stays above half of that from +0.03 to +1.23 eV. Within 1.5 eV of the Fermi level it is lowest (0.32) at −0.20 eV.", "The remaining notes are on the crystal's structure and ground state.", "The magnetic order is undecided, since the lowest states are too close to rank with confidence. Only some starts reach its moments, and DFT often gives such a metal moments that the real one lacks, so this one's may not be real."]}, "run_times": {"this_property": ["Our DFT code, r²SCAN single point with density of states (8 atoms, 300 k-points, 1,444-point k-mesh for the density of states, spin-polarised): 69 s on 16 vCPUs (AMD EPYC)."]}}